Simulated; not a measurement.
{"formula": "BiMnSe2I", "space_group": "C2/m", "property": "electronic permittivity and Born charges", "method": {"name": "HSE06 perturbation theory, with the ions held, on the structure from r²SCAN+rVV10, in its magnetic order and averaged over that order's domains", "program": "dft", "known_error": "In our tests of HSE06 on 15 magnetic insulators, beside four in which it gave no value or didn't finish, the electronic permittivity was typically 6% from the measured one, and no crystal's mean error was much over 10%, except in two compounds of Eu, whose values were 20 and 51% too high."}, "notes": ["The indices and the reflectance, at normal incidence, hold well below the gap and above the vibrations, and the polarisability is by Clausius and Mossotti's relation. A single permittivity is a mean over directions, and the single index and the reflectance follow from the mean electronic permittivity. The principal indices are listed lowest first, and the birefringence is their spread.", "Tensors have x along a and y in the plane of a and b, and a Born tensor is that of the atom at its site's listed position, with a row for each direction of the field. An element's sites are numbered in the structure's order.", "The structure's stability wasn't tested in HSE06.", "The values leave out spin–orbit coupling.", "The remaining notes are on the crystal's structure and ground state.", "Without spin–orbit coupling, the gap in r²SCAN+rVV10 of a compound of Pb, Bi or Po can be far wider than the real one, as it is in PbTe and Bi₂Te₃.", "With spin–orbit coupling a gap in r²SCAN+rVV10 is usually too narrow, so it needn't be nearer the real one than the gap without.", "r²SCAN+rVV10 can choose the wrong magnetic order, or give one to a crystal that really has none."], "caution": "Some of these results are doubtful; see the notes after them.", "values": {"electronic_permittivity": 9.14, "refractive_index": 3.02, "principal_refractive_indices": [2.802, 3.022, 3.229], "birefringence": 0.428, "reflectance_below_the_gap": 0.253, "electronic_polarisability_Å3_per_formula_unit": 23.9, "electronic_permittivity_tensor": [[8.69, 0, 0.61], [0, 10.4, 0], [0.61, 0, 8.29]], "born_charges_e": [{"site": "Bi", "mean": 4.25, "tensor": [[3.31, 0, 0.52], [0, 5.94, 0], [0.57, 0, 3.49]]}, {"site": "Mn1", "mean": 2.87, "tensor": [[3.99, 0, -0.81], [0, 3.15, 0], [-0.46, 0, 1.47]]}, {"site": "Mn2", "mean": 2.95, "tensor": [[2.7, 0, 0.92], [0, 2.7, 0], [-0.07, 0, 3.44]]}, {"site": "Se1", "mean": -2.54, "tensor": [[-2.03, 0, -0.28], [0, -3.51, 0], [-0.54, 0, -2.09]]}, {"site": "Se2", "mean": -2.73, "tensor": [[-2.88, 0, -0.61], [0, -3.43, 0], [-0.25, 0, -1.88]]}, {"site": "I", "mean": -1.88, "tensor": [[-1.75, 0, 0.31], [0, -1.93, 0], [0.48, 0, -1.97]]}]}, "structure": {"cell": {"a": 13.342, "b": 4.101, "c": 10.008, "beta": 91.6}, "sites": [["Bi", "4i", 0.2887, 0, 0.1916], ["Mn", "2a", 0, 0, 0], ["Mn", "2c", 0, 0, 0.5], ["Se", "4i", 0.0702, 0, 0.756], ["Se", "4i", 0.3642, 0, 0.9423], ["I", "4i", 0.363, 0, 0.5702]], "relaxed_in": "r²SCAN+rVV10", "starting_structure": "a calculated one from the Materials Project"}, "ground_state": {"method": "r²SCAN+rVV10", "program": "dft", "energy_above_hull_meV_per_atom": 4, "magnetic_order": "antiferromagnetic"}, "notes_on_the_results": {"notes": ["Those differ slightly, which adds to the error of any difference between the runs, and can by itself fail a check.", "The field's first k-mesh was too coarse, so HSE06's response is from a finer one.", "The remaining notes are on the crystal's structure and ground state.", "The ground state's band edges weren't searched for again with spin–orbit coupling, so its gap with that may be too wide."]}, "run_times": {"this_property": ["HSE06 single point (20 atoms, 12 k-points, spin-polarised): 55 s on 16 vCPUs (AMD EPYC).", "HSE06 DFPT permittivity and Born charges with their ground state (20 atoms, 12 k-points, spin-polarised): 61 min on 32 vCPUs (AMD EPYC).", "PBEsol+U single point, 2 runs (20 atoms, spin-polarised): 9 s (24 k-points) and 17 s (72 k-points) on 16 vCPUs (AMD EPYC).", "PBEsol+U single point with band energies, 3 runs (20 atoms, 72 k-points, spin-polarised): from 37 s (bands at 30 k-points) to 76 s (bands at 96 k-points) on 16 vCPUs (AMD EPYC), summing to 2.8 min.", "PBEsol+U DFPT permittivity and Born charges with their ground state (20 atoms, 12 k-points, spin-polarised): 5.8 min on 16 vCPUs (AMD EPYC).", "PBEsol+U DFPT permittivity and Born charges with their ground state (20 atoms, 48 k-points, further k-points of its own for the field's response, spin-polarised): 5.8 min on 16 vCPUs (AMD EPYC).", "HSE06 DFPT permittivity and Born charges with their ground state (20 atoms, 36 k-points, further k-points of its own for the field's response, spin-polarised): 58 min on 32 vCPUs (AMD EPYC).", "Together these used 68 vCPU-hours."]}}